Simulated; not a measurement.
{"formula": "Ti3GeO8", "space_group": "C222", "property": "second-order optical susceptibility", "method": {"name": "r²SCAN perturbation theory to third order, for the electrons at low frequency with the ions held", "program": "The DFT code, with our own scripts for the figures over directions", "known_error": "In our tests on 17 crystals with gaps over 1.5 eV in r²SCAN, a main entry was typically 15% from the one measured with infrared light and at worst 3 times it, in NaNO₂, and small entries were far rougher."}, "notes": ["The response has local fields but no excitons, and keeps r²SCAN's own gap, which is about 2.8 eV on its k-mesh, though a mesh can miss the band edges.", "d is half of χ⁽²⁾, in Voigt's notation with x, y and z along a, b and c. Symmetry, and Kleinman's at low frequency, gives the entries that aren't listed, and all change sign in the inverted crystal.", "A powder's d is Kurtz and Perry's root mean square over orientations, which ignores phase matching. The largest d is a size, without its sign.", "The remaining notes are on the crystal's structure and ground state.", "The gap in r²SCAN is typically 20 to 30% too narrow, by our tests."], "values": {"powder_d_pm_per_V": 5.71, "largest_d_with_pump_and_harmonic_polarised_alike_pm_per_V": 7.8, "light_polarised_for_that_d": "at θ = 55° from z and φ = 45° from x", "d_pm_per_V": {"d14": 6.76}, "refractive_indices_for_light_polarised": {"along a": 2.336, "along b": 2.315, "along c": 2.335}, "miller_ratio_pm_per_V": 0.066}, "structure": {"cell": {"a": 5.296, "b": 9.565, "c": 5.297}, "sites": [["Ti", "2a", 0, 0, 0], ["Ti", "4k", 0.25, 0.25, 0.7498], ["Ge", "2c", 0.5, 0, 0.5], ["O", "4g", 0, 0.2047, 0], ["O", "4h", 0, 0.301, 0.5], ["O", "8l", 0.2472, 0.4593, 0.7456]], "relaxed_in": "r²SCAN", "starting_structure": "a calculated one from the Alexandria database"}, "ground_state": {"method": "r²SCAN", "program": "dft", "energy_above_hull_meV_per_atom": 30, "magnetic_order": "none"}, "notes_on_the_results": {"notes": ["Miller's ratio is the powder's d over the cube of the mean linear susceptibility. The run bounds its own numerical error at 0.07 pm/V in an entry of d."]}, "run_times": {"this_property": ["r²SCAN DFPT Raman tensors and χ⁽²⁾ with their ground state (12 atoms, 5×5×5 k-mesh, further k-points of its own for the field's response): 33 s on 16 vCPUs (AMD EPYC)."]}}